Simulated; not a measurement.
{"formula": "Ca3ScAl8", "space_group": "R3m", "property": "Bader charges", "method": {"name": "r²SCAN, with Bader's analysis of the density", "program": "our DFT code", "known_error": "In our tests on over 100 crystals, our DFT code's and VASP's mean charges of an element differed by 0.01 e in the median, and by about 0.3 e at most, in perchlorates, where our DFT code's match a calculation with all the electrons."}, "notes": ["Sites are numbered by element in the order of the structure's list, and are given only where an element's atoms differ by 0.05 e or more.", "A Bader charge is not an oxidation state: in a salt it's usually smaller, and in an alloy it also counts how the atoms share the space.", "Our own script averages the atoms' charges, and gives any maximum of the density on a bond between two like atoms of a non-metal or metalloid to those atoms.", "Electrons between the atoms, as in an electride, count as an atom's unless the density has a maximum there."], "structure": {"cell": {"a": 5.566, "c": 27.252}, "sites": [["Ca", "3a", 0, 0, 0], ["Ca", "3a", 0, 0, 0.1253], ["Ca", "3a", 0, 0, 0.5008], ["Sc", "3a", 0, 0, 0.6256], ["Al", "3a", 0, 0, 0.3127], ["Al", "3a", 0, 0, 0.8128], ["Al", "9b", 0.1661, 0.8339, 0.8982], ["Al", "9b", 0.168, 0.832, 0.3941]], "relaxed_in": "r²SCAN", "starting_structure": "a calculated one from the Alexandria database"}, "values": {"mean_charges_e": {"Ca": 1.26, "Sc": 1.38, "Al": -0.64}, "charges_of_unlike_sites_e": {"Al1": -0.62, "Al2": -0.68, "Al3": -0.64, "Al4": -0.65}, "mean_basin_volumes_Å3": {"Ca": 14.2, "Sc": 14.1, "Al": 23.4}}, "ground_state": {"method": "r²SCAN", "program": "our DFT code", "energy_above_hull_meV_per_atom": 27, "magnetic_order": "none"}, "run_times": {"this_property": ["Our DFT code, r²SCAN single point with Bader charges (12 atoms, 392 k-points): 20 s on 4 vCPUs (AMD EPYC)."]}}